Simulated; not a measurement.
{"formula": "Y2ZrPt2", "space_group": "P4/mbm", "property": "Bader charges", "method": {"name": "r²SCAN, with Bader's analysis of the density", "program": "our DFT code", "known_error": "In our tests on over 100 crystals, our DFT code's and VASP's mean charges of an element differed by 0.01 e in the median, and by about 0.3 e at most, in perchlorates, where our DFT code's match a calculation with all the electrons."}, "notes": ["A Bader charge is not an oxidation state: in a salt it's usually smaller, and in an alloy it also counts how the atoms share the space.", "Our own script averages the atoms' charges, and gives any maximum of the density on a bond between two like atoms of a non-metal or metalloid to those atoms.", "Electrons between the atoms, as in an electride, count as an atom's unless the density has a maximum there.", "The values leave out spin–orbit coupling."], "values": {"mean_charges_e": {"Y": 1.65, "Zr": 0.94, "Pt": -2.12}, "mean_basin_volumes_Å3": {"Y": 16.0, "Zr": 21.0, "Pt": 30.1}}, "structure": {"cell": {"a": 7.07, "c": 4.535}, "sites": [["Y", "4g", 0.1696, 0.6696, 0], ["Zr", "2b", 0, 0, 0.5], ["Pt", "4h", 0.3606, 0.8606, 0.5]], "relaxed_in": "r²SCAN", "starting_structure": "a calculated one from the Alexandria database"}, "ground_state": {"method": "r²SCAN", "program": "our DFT code", "energy_above_hull_meV_per_atom": 99, "magnetic_order": "none"}, "run_times": {"this_property": ["Our DFT code, r²SCAN single point with Bader charges (10 atoms, 384 k-points): 25 s on 4 vCPUs (AMD EPYC)."]}}